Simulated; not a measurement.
{"formula": "Rb2CaZrSe4", "space_group": "P2/m", "property": "band gap", "method": {"name": "HSE06, without phonons or spin–orbit coupling, but for the values that name the coupling", "program": "dft", "known_error": "In our tests on 150 semiconductors to which it gave 1 to 4 eV, HSE06 missed the measured gap by 0.3 eV on average, and was up to about 1 eV too narrow in ionic ones."}, "notes": ["In our tests on 16 gaps under 4 eV, HSE06 with the coupling was 0.2 eV narrower than measured on average, and it can be 1 eV narrower in an ionic crystal."], "structure": {"cell": {"a": 7.222, "b": 4.104, "c": 8.181, "beta": 106.45}, "sites": [["Rb", "1a", 0, 0, 0], ["Rb", "1e", 0.5, 0.5, 0], ["Ca", "1f", 0, 0.5, 0.5], ["Zr", "1g", 0.5, 0, 0.5], ["Se", "2m", 0.2562, 0, 0.6946], ["Se", "2n", 0.2876, 0.5, 0.3083]], "relaxed_in": "r²SCAN+rVV10", "starting_structure": "a calculated one from the Alexandria database"}, "values": {"band_gap_eV": 1.55, "gap_type": "direct", "valence_top_at": "Γ", "conduction_bottom_at": "Γ", "least_direct_gap_eV": 1.55, "band_gap_with_spin_orbit_eV": 1.49}, "ground_state": {"method": "r²SCAN+rVV10", "program": "dft", "energy_above_hull_meV_per_atom": 17, "band_gap_eV": 1.07, "magnetic_order": "none"}, "notes_on_the_results": {"notes": ["The gap with spin–orbit coupling is HSE06's, less the 0.06 eV that the coupling takes from the gap in r²SCAN on this structure."]}, "run_times": {"this_property": ["HSE06 single point with band energies (8 atoms, 72 k-points, bands at 4 k-points): 33 s on 16 vCPUs (Intel Xeon).", "r²SCAN single point, 2 runs (8 atoms): 8 s (36 k-points) and 23 s (168 k-points) on 4 vCPUs (Intel Xeon).", "r²SCAN single point with band energies, 2 runs (8 atoms, 36 k-points): 12 s (bands at 108 k-points) and 14 s (bands at 15 k-points) on 4 vCPUs.", "r²SCAN+SOC single point with band energies (8 atoms, 36 k-points, with a search for the band edges over many further k-points): 17 s on 16 vCPUs (Intel Xeon).", "Together these used 17 vCPU-minutes.", "Of these, the runs added for a study of the band edges with spin–orbit coupling (methods run: r²SCAN, r²SCAN+SOC) used 8.3 vCPU-minutes.", "A calculation may also rest on runs that weren't added for it."]}}